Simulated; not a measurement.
{"formula": "C14H22N8O12", "space_group": "P-1", "property": "orbital make-up of the electronic states", "method": {"name": "r²SCAN+rVV10, with Löwdin's projections of the states", "program": "our DFT code", "known_error": "In our tests on 61 crystals, our DFT code and VASP agreed within 0.05 eV on a centre and 1 point on a share nine times in ten, but another choice of orbitals often changes a share by 10 to 60% of itself, and typically moves a centre by 0.1 eV, or by 0.3 for an early metal's d and 0.7 for a metal's p."}, "notes": ["Our DFT code projects the states on free atoms' orbitals, made orthogonal by Löwdin's method, and our own script averages over energy, so counts and shares are approximate.", "A shell's centre is the mean energy of the middle 80% of its filled states, over all its element's atoms, and its marks are the means around their 10% and 90% points. Its count includes its share of the bonds, so a formally empty shell has one too.", "Energies are from the valence-band top, and states are counted down to −12 eV. A shell may have gaps between its marks, so its centre is a mean and needn't be a level. Weight in a distant band can pull a mark far out, and the centre too.", "The shares of the highest filled and the lowest empty state are means over any states that are degenerate with them. Those within 0.3 eV can differ, since a flatter band nearby can outweigh that state.", "The rest of the states lies in shells that aren't named, such as most elements' outer s, or in no orbital, as between the atoms.", "The remaining notes are on the crystal's structure and ground state.", "In a crystal of molecules, the gap in r²SCAN+rVV10 was typically 35 to 45% narrower than by G₀W₀ in our tests."], "caution": "Some of these results are doubtful; see the notes after them.", "structure": {"cell": {"a": 6.713, "b": 7.292, "c": 10.837, "alpha": 96.95, "beta": 103.76, "gamma": 108.95}, "sites": [["C", "2i", 0.0275, 0.2104, 0.3407], ["C", "2i", 0.0315, 0.3648, 0.2772], ["C", "2i", 0.0381, 0.1085, 0.0324], ["C", "2i", 0.0968, 0.6547, 0.8599], ["C", "2i", 0.1464, 0.2543, 0.4715], ["C", "2i", 0.263, 0.4503, 0.5382], ["C", "2i", 0.2637, 0.5986, 0.4705], ["H", "2i", 0.0014, 0.5413, 0.9021], ["H", "2i", 0.0663, 0.9427, 0.7104], ["H", "2i", 0.1003, 0.2047, 0.9698], ["H", "2i", 0.1502, 0.1364, 0.5228], ["H", "2i", 0.1657, 0.1446, 0.1248], ["H", "2i", 0.1701, 0.6709, 0.295], ["H", "2i", 0.2507, 0.6326, 0.8613], ["H", "2i", 0.2506, 0.9673, 0.9101], ["H", "2i", 0.2596, 0.8523, 0.0313], ["H", "2i", 0.3533, 0.4878, 0.6406], ["H", "2i", 0.3506, 0.7553, 0.5124], ["O", "2i", 0.2281, 0.8681, 0.2286], ["O", "2i", 0.2349, 0.2923, 0.7979], ["O", "2i", 0.4144, 0.5299, 0.1316], ["O", "2i", 0.4532, 0.0618, 0.6297], ["O", "2i", 0.4603, 0.1829, 0.9173], ["O", "2i", 0.4974, 0.143, 0.2469], ["N", "2i", 0.1544, 0.851, 0.944], ["N", "2i", 0.1527, 0.5522, 0.3436], ["N", "2i", 0.427, 0.318, 0.8601], ["N", "2i", 0.4277, 0.985, 0.2829]], "relaxed_in": "r²SCAN+rVV10", "starting_structure": "a measured one from the Crystallography Open Database"}, "values": {"filled_shells": {"C 2p": {"electrons_per_atom": 2.8, "centre_eV": -5.33, "lower_mark_eV": -9.7, "upper_mark_eV": -1.9}, "H 1s": {"electrons_per_atom": 0.6, "centre_eV": -6.2, "lower_mark_eV": -10.6, "upper_mark_eV": -3.5}, "O 2p": {"electrons_per_atom": 4.5, "centre_eV": -2.93, "lower_mark_eV": -8.1, "upper_mark_eV": -0.3}, "N 2p": {"electrons_per_atom": 2.7, "centre_eV": -7.35, "lower_mark_eV": -10.5, "upper_mark_eV": -3.8}}, "shares_within_0.3_eV_of_the_valence_band_top_percent": {"O 2p": 97, "N 2p": 1, "C 2p": 1, "the rest": 1}, "shares_within_0.3_eV_of_the_conduction_band_bottom_percent": {"C 2p": 71, "N 2p": 22, "H 1s": 2, "O 2p": 1, "the rest": 4}, "shares_of_the_highest_filled_state_percent": {"O 2p": 95, "C 2p": 2, "N 2p": 2, "the rest": 1}, "shares_of_the_lowest_empty_state_percent": {"C 2p": 69, "N 2p": 23, "H 1s": 2, "O 2p": 1, "the rest": 5}}, "ground_state": {"method": "r²SCAN+rVV10", "program": "our DFT code", "energy_above_hull_meV_per_atom": 452, "magnetic_order": "none"}, "notes_on_the_results": {"notes": ["What a shell has below the lowest energy that is counted, as in the 2s bands of N, O and F, is left out, so its count can be short. That limit may run through a band here, so the marks and centres of H 1s and N 2p may depend on it.", "The remaining notes are on the crystal's structure and ground state.", "Its volume ends 6% smaller than in the measured structure from which it began. The calculation leaves out thermal and zero-point expansion."]}, "run_times": {"this_property": ["Our DFT code, r²SCAN+rVV10 single point with density of states (56 atoms, 48 k-points, 486-point k-mesh for the density of states): 2.2 min on 16 vCPUs (AMD EPYC)."]}}